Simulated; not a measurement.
{"formula": "Y2IrO6", "space_group": "P2_1/c", "property": "effective masses", "method": {"name": "r²SCAN without spin–orbit coupling or phonons, as the bare bands' conductivity masses, averaged over each edge's carriers at 300 K", "program": "The DFT code and BoltzTraP2 26.3.1", "known_error": "We have no test on magnets or on bands as narrow as its electrons' and holes', whose masses depend strongly on the functional, and whose real carriers often hop as small polarons."}, "notes": ["A carrier's mass is the harmonic mean over directions.", "The distance to the next band is the least at one k-point, among the states within 0.1 eV of the edge.", "Spin–orbit coupling on its heavy atoms can change the masses markedly.", "The moments are held in their order, which a real crystal may have lost at 300 K. Another order, even of nearly the same energy, can halve or double a heavy mass.", "Coordinates of k are in the reciprocal axes of the conventional cell.", "The remaining notes are on the crystal's structure and ground state.", "The magnetic orders were compared without spin–orbit coupling, which is strong on Ir, and can change which is lowest.", "r²SCAN can choose the wrong magnetic order, or give one to a crystal that really has none."], "caution": "Some of these results are doubtful; see the notes after them.", "structure": {"cell": {"a": 5.304, "b": 5.824, "c": 8.869, "beta": 121.13}, "sites": [["Y", "4e", 0.2963, 0.0884, 0.7573], ["Ir", "2a", 0, 0, 0], ["O", "4e", 0.0809, 0.0678, 0.2321], ["O", "4e", 0.2326, 0.7229, 0.0841], ["O", "4e", 0.3506, 0.1664, 0.0524]], "relaxed_in": "r²SCAN", "starting_structure": "a calculated one from the Alexandria database"}, "values": {"electron_mass_mₑ": 3.2, "electron_masses_by_direction_mₑ": {"at 3° from a": 1.5, "along b": 7.3, "at 3° from the normal to the ab plane": 9.4}, "electron_density_of_states_mass_mₑ": 3.6, "effective_density_of_conduction_states_at_300_K_per_cm3": 1.7e+20, "conduction_bottom_at": "zone-boundary point k = (0, 0, 0.5)", "distance_to_the_next_conduction_band_of_its_spin_eV": 0.17, "hole_mass_mₑ": 4.2, "hole_masses_by_direction_mₑ": {"at 3° from c": 2.3, "along b": 4.5, "at 3° from the normal to the bc plane": 15}, "hole_density_of_states_mass_mₑ": 7.4, "effective_density_of_valence_states_at_300_K_per_cm3": 5e+20, "valence_top_at": "zone-boundary point k = (0.5, 0, −0.5)", "distance_to_the_next_valence_band_of_its_spin_eV": 0.12}, "ground_state": {"method": "r²SCAN", "program": "dft", "energy_above_hull_meV_per_atom": 38, "magnetic_order": "antiferromagnetic"}, "notes_on_the_results": {"notes": ["The gap of these bands, 0.66 eV, is well under HSE06's, 1.83, so their edges may be other states than the real ones, or have other shapes.", "The remaining notes are on the crystal's structure and ground state.", "Without a U, the gap in r²SCAN of a compound with moments on an open d shell can be several times too narrow."]}, "run_times": {"this_property": ["r²SCAN single point with band energies, 5 runs (18 atoms, 168 k-points, spin-polarised): from 19 s (bands at 114 k-points) to 42 s (bands at 268 k-points) on 16 vCPUs (AMD EPYC), summing to 2.7 min.", "BoltzTraP2, band interpolation and Boltzmann transport (18 atoms, 10 bands, 646 irreducible k-points): 13 s on 4 vCPUs (Intel Xeon).", "Together these used 44 vCPU-minutes."]}}